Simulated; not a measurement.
{"formula": "CaAuSi", "space_group": "P-6m2", "property": "plasma frequency and Fermi velocity", "method": {"name": "r²SCAN", "program": "The DFT code and BoltzTraP2 26.3.1", "known_error": "In our tests on 28 metals, its plasma frequencies missed the measured ones by 13% in the median and were mostly too high, most of all in the magnets Fe and FeSn, at 1.7 and 2.6 times the measured."}, "notes": ["BoltzTraP2 interpolated the bands from 270 irreducible k-points. The sums over the Fermi surface are at 300 K, without spin–orbit coupling. The plasma frequency is Drude's, unscreened. All electrons are taken to have one mean free path λ, which isn't calculated. Correlations that make electrons heavier are left out."], "values": {"plasma_frequency_eV": 5.34, "rms_fermi_velocity_1e5_m_per_s": 7.87, "resistivity_times_mean_free_path_1e-16_ohm_m2": 14.6, "lowest_plasma_frequency_eV": 4.54, "highest_plasma_frequency_eV": 5.69, "resistivity_times_mean_free_path_along_best_axis_1e-16_ohm_m2": 14.2, "resistivity_times_mean_free_path_along_worst_axis_1e-16_ohm_m2": 15.4}, "structure": {"cell": {"a": 4.249, "c": 4.189}, "sites": [["Ca", "1a", 0, 0, 0], ["Au", "1d", "1/3", "2/3", 0.5], ["Si", "1f", "2/3", "1/3", 0.5]], "relaxed_in": "r²SCAN", "starting_structure": "a calculated one from the Materials Project"}, "ground_state": {"method": "r²SCAN", "program": "dft", "energy_above_hull_meV_per_atom": 30, "magnetic_order": "none"}, "notes_on_the_results": {"notes": ["The plasma frequency is 5.69 eV in the ab plane and 4.54 along c, with a root mean square of 5.34. On their own k-mesh, these sums have 0.38 states per eV and atom at the Fermi level.", "The resistivity times λ is 14.2 × 10⁻¹⁶ Ω m² in the ab plane and 15.4 along c, with a harmonic mean of 14.6.", "The remaining notes are on the crystal's structure and ground state.", "The crystal lies 30 meV per atom above another structure of this formula, one from OQMD in space group Imm2."]}, "run_times": {"this_property": ["r²SCAN single point with band energies, 3 runs (3 atoms, 810 k-points): from 7 s (bands at 96 k-points) to 9 s (bands at 320 k-points) on 4 vCPUs (AMD EPYC), summing to 24 s.", "BoltzTraP2, band interpolation and Boltzmann transport, 2 runs (3 atoms, 4 bands): 8 s (96 irreducible k-points) and 10 s (270 irreducible k-points) on 4 vCPUs (Intel Xeon).", "Together these used 2.8 vCPU-minutes."]}}